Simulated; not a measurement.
{"material": "amorphous SiO₂/largely crystalline HfO₂ with an oxide layer of 75% Mg and 25% Sc", "family": "dipole layers between amorphous silica and largely crystalline hafnia", "design": {"dopant": "Mg", "codopant": "Sc", "share": 25}, "added_cations_1e14_per_cm2": {"Mg": 5.44, "Sc": 1.81}, "method": "Learned potentials made this structure. NEP89 quenched the two films, and PET-MAD relaxed them, and then, with every mass set to 25 u, melted the middle of the stack at 5000 K, held it at 3200 K for 4.5 ps, cooled it to 1400 K in 9 ps and then to 100 K, and relaxed it. r²SCAN at 500 eV (PAW, Γ point, dipole correction) then relaxed it for up to 12 steps, towards 0.12 eV/Å. Atoms tagged 0 stayed where the potentials put them, and those tagged 2 moved as one body. The undoped stacks' and crystalline oxides' values were calculated beforehand in the DFT code, with the same PAW files. A threshold shift is the vacuum step of a blank, which is the same stack with a layer of HfO₂, less this stack's.", "check_against_measurements": "This method missed its check: for six elements, differences between mean shifts were 0.32 V off, where 0.25 was allowed and predicting no change gives 0.44. That supports a large change's direction, and not its size. The other quantities are unchecked. Measured with Sc alone, in other stacks: −0.05 V for a whole film of its oxide, with fixed charge taken out (Adachi et al., ECS Transactions 11(4), 157, 2007).", "limits": "There is no silicon channel, gate metal or fixed charge, and the layer was put at the interface by hand. The potentials have no explicit long-range electrostatics. PET-MAD's energies favour large dipoles more than r²SCAN's do, so it probably exaggerates differences between layers. The slab's free faces can set its gap. The melt's height is fixed by an assumed volume for each oxide, which the added thickness mostly repeats.", "note": "This is one small glass. Its step scatters from glass to glass by 0.6 to 1.2 V, depending on the layer, so only the mean of many is a prediction. A state's shares are as the DFT code divides it among the atoms, and another division would give other shares.", "zero_of_the_shifts": "The blank only adds HfO₂ to HfO₂, which should shift nothing, yet its vacuum step lies 0.26 ± 0.05 V from that of the stack with no layer, for an unknown cause. So the zero of these shifts is unsure by about that much, and those from the blank were mostly more negative than the measured ones.", "threshold_shift_of_all_cells_V": {"mean": -0.385, "standard_error": 0.079, "cells": 128, "mean_from_the_stack_with_no_layer": -0.121}, "r2SCAN": {"vacuum_step_hafnia_less_silica_eV": -0.845, "slab_gap_eV": 4.257, "highest_filled_state_shares": {"O": 0.95, "Si": 0.01, "Hf": 0.03, "Mg": 0.01, "Sc": 0.01}, "lowest_empty_state_shares": {"O": 0.45, "Si": 0.0, "Hf": 0.53, "Mg": 0.0, "Sc": 0.02}, "threshold_shift_V": -0.445, "largest_force_left_eV_per_angstrom": 0.061, "dopants": {"Mg": {"effective_coordination_number": 3.89, "oxygen_bond_angstrom": 2.005, "share_of_its_oxygens_on_Si": 0.61, "share_of_its_oxygens_on_Hf": 0.52}, "Sc": {"effective_coordination_number": 5.57, "oxygen_bond_angstrom": 2.115, "share_of_its_oxygens_on_Si": 0.1, "share_of_its_oxygens_on_Hf": 1.0}}, "Si_O_Si_bridges": 43, "oxygens_on_one_Si": 10, "O_O_bonds": 0}, "structure_from_the_learned_potentials": {"cell_angstrom": [10.5, 10.5, 28.0], "elements": "O Si O Si O O O Si Si Si Si O O O O O O O Si O O O O O O O O Si Si O O O Si Si Si Si O O O O O Si O Si Si O O Si O O O Si Si Si O O Si O O O O O O O O O O Si Si O O Si O O O Hf Hf O O O O Hf Hf O O Hf O O O Hf Hf O Hf O O O O O O Hf Hf Hf O Hf Hf O O O O O O O O O Hf Hf Hf O O O O Hf Hf O O O Hf O O Hf O Hf Hf O Hf O O O O Hf O O O O O O O O O Mg Sc Mg Mg O Sc Mg O O Mg Mg O", "tags": "00011100100010000111001100100010110000110000111000011111110011111011111012211122112222122111112111222211121111111112222122222211112121212212222211111111111111111", "positions_angstrom": [[5.39, 8.342, 5.68], [2.246, 3.444, 5.764], [2.34, 6.485, 7.748], [3.528, 8.947, 10.746], [9.104, 5.199, 10.468], [9.111, 1.243, 13.659], [1.194, 2.421, 5.046], [0.856, 8.887, 6.263], [7.818, 4.378, 9.944], [4.861, 2.137, 6.379], [2.404, 6.354, 6.119], [0.125, 1.775, 7.372], [9.411, 9.773, 10.421], [1.341, 10.381, 5.825], [5.27, 7.155, 7.996], [6.27, 3.005, 6.391], [5.158, 4.375, 8.239], [3.212, 3.868, 9.775], [1.986, 1.128, 11.006], [5.637, 9.291, 16.878], [3.773, 2.955, 5.472], [7.704, 4.504, 8.274], [5.514, 9.454, 13.209], [3.631, 4.922, 12.174], [3.962, 6.274, 5.75], [1.108, 8.76, 7.86], [2.464, 8.027, 9.952], [6.443, 4.4, 7.243], [5.823, 9.786, 6.294], [7.312, 9.922, 5.705], [7.058, 0.34, 9.891], [1.628, 7.661, 5.524], [7.178, 5.619, 12.652], [6.832, 1.71, 10.643], [0.986, 2.712, 8.352], [5.941, 8.342, 8.851], [6.418, 5.698, 6.251], [5.719, 9.681, 7.923], [3.196, 0.046, 10.665], [0.442, 9.431, 17.902], [4.353, 1.982, 7.93], [0.433, 1.247, 5.868], [5.031, 0.62, 5.82], [8.786, 10.09, 6.258], [6.797, 8.493, 13.386], [5.002, 8.589, 10.168], [1.228, 1.074, 15.693], [1.553, 7.498, 8.762], [9.752, 8.802, 5.995], [9.444, 0.815, 5.406], [1.853, 4.984, 5.429], [2.632, 4.053, 11.296], [0.108, 5.164, 9.953], [3.943, 9.298, 13.626], [6.979, 7.885, 14.889], [0.956, 0.519, 12.001], [7.539, 0.758, 13.559], [5.381, 2.526, 10.337], [0.121, 3.906, 8.999], [8.699, 10.322, 7.873], [7.507, 8.33, 9.208], [6.754, 4.895, 11.116], [8.691, 5.622, 13.086], [0.363, 6.624, 9.386], [1.519, 1.757, 9.555], [2.088, 3.343, 7.363], [1.112, 4.794, 11.23], [8.271, 9.813, 9.362], [4.479, 3.154, 9.056], [7.968, 2.779, 10.197], [6.824, 1.567, 12.269], [5.295, 6.881, 6.394], [3.417, 1.679, 17.808], [7.765, 0.556, 22.949], [7.437, 9.306, 21.136], [4.922, 3.871, 15.301], [9.276, 9.329, 18.83], [4.264, 7.187, 17.944], [10.206, 0.56, 22.898], [4.908, 9.312, 20.94], [3.189, 9.589, 18.482], [1.084, 5.039, 15.618], [1.074, 4.055, 21.425], [2.514, 4.054, 22.951], [4.955, 7.56, 22.898], [8.91, 5.806, 22.525], [0.897, 4.053, 19.359], [7.765, 4.055, 22.954], [2.187, 2.305, 21.137], [2.118, 3.235, 17.854], [5.229, 7.406, 16.126], [7.948, 9.653, 13.05], [9.613, 2.488, 18.649], [8.839, 0.699, 19.209], [2.515, 0.554, 22.951], [0.232, 3.421, 16.912], [6.845, 6.26, 16.927], [0.985, 1.523, 18.609], [7.437, 2.307, 21.138], [3.659, 5.805, 22.526], [3.66, 9.304, 22.525], [6.324, 4.057, 21.426], [1.359, 7.162, 19.343], [7.296, 5.782, 18.818], [1.9, 0.145, 17.478], [2.187, 9.306, 21.136], [2.78, 3.556, 15.826], [6.342, 7.601, 19.389], [1.944, 5.448, 17.469], [5.894, 0.603, 19.108], [3.642, 4.087, 18.913], [6.271, 4.1, 19.351], [8.356, 9.266, 17.054], [4.414, 2.723, 13.862], [5.089, 2.505, 18.689], [1.074, 0.556, 21.426], [8.911, 2.306, 22.526], [10.206, 4.061, 22.895], [10.16, 2.313, 20.941], [8.828, 4.434, 18.718], [7.765, 7.555, 22.95], [1.075, 7.556, 21.423], [8.91, 9.305, 22.525], [2.514, 7.554, 22.949], [10.159, 9.315, 20.939], [10.158, 5.814, 20.94], [5.052, 9.207, 18.756], [3.891, 8.102, 14.723], [8.896, 7.17, 18.606], [3.05, 6.071, 19.016], [2.187, 5.804, 21.136], [10.05, 2.07, 15.357], [6.324, 7.556, 21.425], [5.714, 2.959, 16.878], [6.324, 0.555, 21.424], [1.459, 6.018, 13.969], [7.437, 5.805, 21.139], [10.206, 7.561, 22.896], [4.341, 5.764, 15.286], [3.66, 2.305, 22.527], [4.909, 2.311, 20.942], [4.955, 4.06, 22.898], [4.956, 0.557, 22.897], [4.908, 5.814, 20.941], [6.677, 7.182, 12.438], [6.232, 4.695, 13.616], [8.765, 1.785, 16.857], [3.365, 8.427, 12.3], [2.519, 2.513, 11.832], [2.737, 1.862, 14.377], [8.481, 7.403, 16.388], [7.171, 0.337, 16.702], [10.482, 5.115, 12.981], [0.162, 3.691, 14.337], [10.467, 5.802, 18.543], [9.754, 10.337, 12.175], [10.103, 6.201, 16.384], [3.189, 0.083, 14.019], [5.228, 3.57, 12.329], [3.323, 6.446, 13.568], [6.778, 0.87, 14.907]]}, "structure_after_r2SCAN": {"cell_angstrom": [10.5, 10.5, 28.0], "elements": "O Si O Si O O O Si Si Si Si O O O O O O O Si O O O O O O O O Si Si O O O Si Si Si Si O O O O O Si O Si Si O O Si O O O Si Si Si O O Si O O O O O O O O O O Si Si O O Si O O O Hf Hf O O O O Hf Hf O O Hf O O O Hf Hf O Hf O O O O O O Hf Hf Hf O Hf Hf O O O O O O O O O Hf Hf Hf O O O O Hf Hf O O O Hf O O Hf O Hf Hf O Hf O O O O Hf O O O O O O O O O Mg Sc Mg Mg O Sc Mg O O Mg Mg O", "tags": "00011100100010000111001100100010110000110000111000011111110011111011111012211122112222122111112111222211121111111112222122222211112121212212222211111111111111111", "positions_angstrom": [[5.39, 8.342, 5.68], [2.246, 3.444, 5.764], [2.34, 6.485, 7.748], [3.538, 8.968, 10.715], [9.135, 5.179, 10.476], [9.151, 1.242, 13.561], [1.194, 2.421, 5.046], [0.856, 8.887, 6.263], [7.851, 4.364, 9.931], [4.861, 2.137, 6.379], [2.404, 6.354, 6.119], [0.125, 1.775, 7.372], [9.468, 9.653, 10.378], [1.341, 10.381, 5.825], [5.27, 7.155, 7.996], [6.27, 3.005, 6.391], [5.158, 4.375, 8.239], [3.227, 3.841, 9.772], [2.011, 1.127, 10.984], [5.676, 9.358, 16.75], [3.773, 2.955, 5.472], [7.704, 4.504, 8.274], [5.503, 9.501, 13.097], [3.677, 4.924, 12.142], [3.962, 6.274, 5.75], [1.108, 8.76, 7.86], [2.477, 8.039, 9.93], [6.443, 4.4, 7.243], [5.823, 9.786, 6.294], [7.312, 9.922, 5.705], [7.119, 0.308, 9.904], [1.628, 7.661, 5.524], [7.19, 5.684, 12.602], [6.874, 1.704, 10.597], [0.986, 2.712, 8.352], [5.941, 8.342, 8.851], [6.418, 5.698, 6.251], [5.719, 9.681, 7.923], [3.239, 0.072, 10.617], [0.428, 9.551, 17.785], [4.353, 1.982, 7.93], [0.433, 1.247, 5.868], [5.031, 0.62, 5.82], [8.786, 10.09, 6.258], [6.779, 8.533, 13.266], [5.014, 8.596, 10.163], [1.252, 1.16, 15.565], [1.553, 7.498, 8.762], [9.752, 8.802, 5.995], [9.444, 0.815, 5.406], [1.853, 4.984, 5.429], [2.661, 4.053, 11.293], [0.133, 5.164, 9.943], [3.941, 9.36, 13.558], [6.974, 7.934, 14.76], [0.979, 0.469, 11.939], [7.576, 0.778, 13.481], [5.426, 2.518, 10.293], [0.121, 3.906, 8.999], [8.699, 10.322, 7.873], [7.51, 8.304, 9.175], [6.786, 4.88, 11.091], [8.699, 5.792, 13.035], [0.36, 6.629, 9.38], [1.534, 1.762, 9.542], [2.088, 3.343, 7.363], [1.155, 4.81, 11.195], [8.303, 9.764, 9.351], [4.493, 3.147, 9.051], [8.014, 2.763, 10.144], [6.86, 1.614, 12.217], [5.295, 6.881, 6.394], [3.419, 1.762, 17.693], [7.743, 0.677, 22.784], [7.415, 9.427, 20.971], [4.93, 3.934, 15.194], [9.251, 9.426, 18.68], [4.278, 7.256, 17.827], [10.184, 0.682, 22.733], [4.886, 9.433, 20.775], [3.187, 9.642, 18.292], [1.102, 5.114, 15.485], [1.052, 4.176, 21.26], [2.492, 4.175, 22.786], [4.933, 7.681, 22.733], [8.888, 5.927, 22.36], [0.896, 4.166, 19.199], [7.743, 4.176, 22.788], [2.165, 2.426, 20.972], [2.127, 3.317, 17.717], [5.247, 7.468, 16.029], [7.946, 9.677, 12.937], [9.616, 2.588, 18.502], [8.811, 0.801, 19.036], [2.493, 0.676, 22.786], [0.253, 3.507, 16.758], [6.865, 6.326, 16.789], [0.989, 1.621, 18.49], [7.415, 2.428, 20.973], [3.637, 5.926, 22.361], [3.638, 9.425, 22.36], [6.302, 4.178, 21.261], [1.353, 7.266, 19.178], [7.311, 5.878, 18.679], [1.896, 0.229, 17.346], [2.165, 9.427, 20.971], [2.805, 3.634, 15.681], [6.371, 7.728, 19.225], [1.959, 5.539, 17.316], [5.888, 0.706, 18.956], [3.635, 4.18, 18.776], [6.261, 4.217, 19.19], [8.389, 9.354, 16.88], [4.491, 2.74, 13.774], [5.079, 2.606, 18.551], [1.052, 0.677, 21.26], [8.889, 2.427, 22.361], [10.184, 4.182, 22.73], [10.138, 2.434, 20.776], [8.842, 4.54, 18.555], [7.743, 7.676, 22.785], [1.053, 7.677, 21.258], [8.888, 9.426, 22.36], [2.492, 7.675, 22.784], [10.137, 9.436, 20.774], [10.136, 5.936, 20.774], [5.052, 9.305, 18.604], [3.878, 8.2, 14.678], [8.907, 7.27, 18.432], [3.042, 6.159, 18.879], [2.165, 5.925, 20.971], [10.078, 2.153, 15.229], [6.302, 7.677, 21.26], [5.742, 3.035, 16.752], [6.302, 0.676, 21.259], [1.475, 6.106, 13.841], [7.415, 5.926, 20.974], [10.184, 7.682, 22.731], [4.376, 5.842, 15.142], [3.638, 2.426, 22.362], [4.887, 2.432, 20.777], [4.933, 4.181, 22.733], [4.934, 0.678, 22.732], [4.886, 5.935, 20.776], [6.625, 7.214, 12.325], [6.295, 4.734, 13.576], [8.782, 1.892, 16.702], [3.357, 8.45, 12.259], [2.505, 2.515, 11.832], [2.769, 1.948, 14.26], [8.498, 7.475, 16.241], [7.197, 0.427, 16.605], [10.475, 5.223, 12.889], [0.172, 3.766, 14.183], [10.477, 5.907, 18.379], [9.776, 10.302, 12.116], [10.117, 6.279, 16.228], [3.191, 0.166, 13.879], [5.326, 3.591, 12.268], [3.344, 6.52, 13.484], [6.798, 0.9, 14.81]]}, "run_times": ["melt and quench of 2 cells with the learned potential PET-MAD, 64 runs (161 atoms): 1,972 to 5,791 s each on 4 vCPUs (AMD EPYC, Intel Xeon).", "r²SCAN relaxation, 128 runs (161 atoms): 85 to 767 s each on 16 vCPUs (AMD EPYC, Intel Xeon).", "HSE06 single point, 4 runs (161 atoms): 411 to 1,130 s each on 16 vCPUs (AMD EPYC, Intel Xeon)."]}